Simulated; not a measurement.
{"molecule": "GaMe2(iBu)", "what": "The cross section and rate for the ionisation of isobutyldimethylgallium by electrons, with its polarisability, in the gas", "formula": "C6H15Ga", "ligands": {"Me": "methyl", "iBu": "isobutyl"}, "about": "Each species is calculated as one molecule in vacuum, in its lowest form found. Molecules are chosen to fill series, and some have never been made.", "series": ["The ions of MMe2(iBu), in the gas", "The ions of GaMe2X, in the gas"], "method": {"structure": "The lowest form found of the neutral, a singlet, from starts that the learned potential OrbMol-v2 proposed. It was relaxed in ωB97X-D3(BJ), in PySCF.", "cross_section": "The binary-encounter-Bethe (BEB) model of Kim and Rudd (Phys. Rev. A 50, 3954), a formula with no fitted constant, on the binding and kinetic energies of Hartree–Fock orbitals from PySCF 2.15.1. Those are in def2-TZVP. The level with the largest share (100%) of the orbital that ωB97X-D3(BJ)'s ion lacks is moved to ωB97M-V's vertical ionisation energy, as is any that lies above that, and the others keep Hartree–Fock's energies, which are often too deep. The rates depend strongly on those levels, so they're rougher than the peak. It's the total over all the ions that a collision gives, but leaves out excitation followed by autoionisation. Orbitals of like energies are listed together. Atoms beyond Ne have that basis uncontracted, and SBKJC core potentials, after Huo and Kim (Chem. Phys. Lett. 319, 576). Ionisation from those cores is left out.", "on_G₀W₀'s_levels": "The same sum, on ωB97X-D3(BJ)'s orbitals in that basis, with their binding energies from PySCF's G₀W₀ (density-fitted, by analytic continuation), and with no level moved. Each estimates a band of the photoelectron spectrum, without spin–orbit coupling, though beyond about 20 eV a real band often breaks up into satellites. Levels that DFT puts deeper than 40 eV only keep DFT's energies, and are marked so. A level's make-up is Löwdin's, in the free atoms' orbitals.", "dipole_and_polarisability": "ωB97M-V without its VV10 term, in PySCF, with all electrons in x2c-TZVPPall and diffuse functions. The polarisability is the electronic part alone, from the dipole in small static fields."}, "checks_against_measurements": ["On 13 measured peak cross sections of main-group molecules (etchants, CO2 and halides of Si, Ga, Ge and Sn), BEB on Hartree–Fock's levels is off by a mean of 1.54 Å² (20.6%), and it misses the limits that were set beforehand (20% in values, 50% in their differences, and 85% of those with the right sign). Its mean signed error is -9.8%, and its largest is 3.71 Å². Its differences between related molecules are 38% off, and 10 of the 11 that are clearly not zero have the right sign. On those 13, BEB on G₀W₀'s levels is off by 22.7%, and misses the limits too. On 7 more (alcohols, oxides of nitrogen and C2H2), which are too few to judge, the two are off by 12.5% and 20.6%, or 16.1% and 19.5% with a rough value for SiMe4.", "The rates, and the cross sections away from the peak, aren't checked.", "On 240 measured photoelectron bands up to 20 eV, of 50 small closed-shell molecules with no metal (matched in order), G₀W₀ is off by a mean of 0.24 eV (1.6%) and at most 1.0 eV, which passes the limit of 3% that was set beforehand. On 58 measured first bands of closed shells, many with heavy atoms, G₀W₀ is off by a mean of 0.15 eV (1.3%) and at most 0.5 eV, which passes the limit of 3% that was set beforehand. Radicals' aren't checked.", "On 16 measured polarisabilities (of hydrides, halides, three metallocenes and OsO4), ωB97M-V is off by a mean of 0.31 Å³ (3.6%), which passes the limit of 6% that was set beforehand, as do its trends. It had no case like this one, so this counts as unchecked."], "vertical_ionisation_energy_eV": {"ωB97M-V": 9.01, "PBE0-D3(BJ)": 8.75, "r²SCAN-D4": 8.59, "B2GP-PLYP-D3(BJ)": 8.94, "CCSD(T)": 9.09}, "Hartree–Fock_orbitals_[binding_eV,kinetic_eV,electrons]": [[9.8, 36.9, 2, "moved to the ionisation energy"], [10.3, 35.0, 2], [12.4, 29.8, 2], [12.5, 34.1, 2], [13.1, 32.5, 2], [13.9, 28.0, 2], [14.3, 26.4, 8], [14.7, 25.0, 4], [15.6, 26.3, 2], [16.1, 25.5, 2], [17.0, 24.5, 2], [20.6, 33.1, 2], [24.4, 38.5, 4], [25.1, 35.0, 4], [29.2, 40.5, 2], [31.0, 346.6, 10], [122.2, 166.8, 6], [178.2, 88.6, 2], [304.9, 435.9, 12]], "BEB_cross_section_Å²": {"10 eV": 0.154, "12 eV": 0.675, "15 eV": 2.24, "20 eV": 6.77, "30 eV": 13.2, "50 eV": 18.6, "70 eV": 19.8, "100 eV": 19.3, "200 eV": 15.3, "500 eV": 9.13, "1000 eV": 5.6}, "its_peak": {"eV": 74, "Å²": 19.8}, "BEB_rate_coefficient_for_Maxwellian_electrons_m³_per_s": {"kT = 2 eV": {"value": 4.2e-16, "with_the_methods'_highest_and_lowest_ionisation_energies": [4.1e-16, 4.9e-16]}, "kT = 3 eV": {"value": 3.5e-15, "with_the_methods'_highest_and_lowest_ionisation_energies": [3.5e-15, 3.8e-15]}, "kT = 5 eV": {"value": 2.4e-14, "with_the_methods'_highest_and_lowest_ionisation_energies": [2.4e-14, 2.5e-14]}, "kT = 10 eV": {"value": 1.3e-13, "with_the_methods'_highest_and_lowest_ionisation_energies": [1.3e-13, 1.3e-13]}}, "on_G₀W₀'s_levels": {"G₀W₀_levels_[binding_eV,kinetic_eV,electrons,make-up]": [[9.2, 39.3, 2, "74% C 2p"], [9.7, 37.8, 2, "73% C 2p"], [11.7, 30.4, 2, "53% C 2p, 45% H 1s"], [11.7, 34.9, 2, "74% C 2p, 22% H 1s"], [12.3, 33.1, 2, "70% C 2p, 27% H 1s"], [13.1, 29.2, 2, "61% C 2p, 33% H 1s"], [13.6, 27.5, 8, "59% C 2p, 36% H 1s"], [13.8, 25.7, 4, "59% C 2p, 32% H 1s"], [14.6, 26.9, 2, "67% C 2p, 20% H 1s"], [15.0, 26.2, 2, "67% C 2p, 27% H 1s"], [15.7, 25.3, 2, "67% C 2p, 24% H 1s"], [18.6, 34.3, 2, "36% C 2p, 32% H 1s"], [21.5, 49.2, 4, "47% C 2s, 34% H 1s"], [21.9, 44.3, 2, "48% C 2s, 34% H 1s"], [22.2, 36.5, 2, "48% C 2s, 34% H 1s"], [25.2, 339.6, 10, "96% Ga 3d"], [25.3, 52.3, 2, "61% C 2s, 20% H 1s"], [104.4, 165.6, 6, "100% Ga 3p", "DFT's"], [155.3, 87.9, 2, "99% Ga 3s", "DFT's"], [279.0, 435.5, 12, "99% C 1s", "DFT's"]], "BEB_cross_section_Å²": {"10 eV": 0.143, "12 eV": 0.754, "15 eV": 2.98, "20 eV": 8.09, "30 eV": 15.2, "50 eV": 20.8, "70 eV": 21.9, "100 eV": 21.2, "200 eV": 16.8, "500 eV": 10.0, "1000 eV": 6.14}, "its_peak": {"eV": 72, "Å²": 21.9}, "BEB_rate_coefficient_for_Maxwellian_electrons_m³_per_s": {"kT = 2 eV": 5e-16, "kT = 3 eV": 4.2e-15, "kT = 5 eV": 2.9e-14, "kT = 10 eV": 1.5e-13}, "agreement": "Its first level, at 9.23 eV, is 2% above ωB97M-V's vertical ionisation energy. Its peak is 11% above that on Hartree–Fock's levels, and its rate at kT = 3 eV is 21% above theirs."}, "in_ωB97M-V": {"dipole_moment_D": 0.15, "mean_polarisability_Å³": 15.8}, "atoms_in_ωB97X-D3(BJ)_Å": "Ga 0.000 0.000 0.000; C -1.769 0.716 -0.507; H -2.351 0.961 0.398; H -1.709 1.621 -1.129; H -2.351 -0.043 -1.057; C 0.069 -1.679 1.035; H -0.366 -2.504 0.446; H -0.539 -1.595 1.952; H 1.091 -1.966 1.324; C 1.146 1.006 -2.957; C 1.514 1.855 -1.736; C 2.785 2.668 -2.006; C 1.649 0.975 -0.484; H 1.924 0.249 -3.151; H 0.189 0.475 -2.808; H 1.041 1.620 -3.866; H 0.688 2.570 -1.567; H 3.642 1.996 -2.191; H 2.672 3.320 -2.888; H 3.041 3.304 -1.143; H 2.479 0.257 -0.616; H 1.937 1.594 0.387", "run_times": ["ωB97X-D3(BJ) relaxations of a neutral species, with its vibrations, and its single points in four functionals and with spin–orbit coupling, and its ions at that structure, its Hartree–Fock orbitals and its dipole in small fields, in PySCF (22 atoms): 684 s on 8 vCPUs (AMD EPYC).", "ωB97X-D3(BJ) single points of a neutral and its cation, with the neutral's Hartree–Fock orbitals and G0W0 levels, in PySCF (22 atoms): 302 s on 8 vCPUs (AMD EPYC)."]}